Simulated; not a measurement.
{"formula": "RbHg2Cl5", "space_group": "P2_1/m", "property": "orbital make-up of the electronic states", "method": {"name": "r²SCAN+rVV10, with Löwdin's projections of the states", "program": "our DFT code", "known_error": "In our tests on 61 crystals, our DFT code and VASP agreed within 0.05 eV on a centre and 1 point on a share nine times in ten, but another choice of orbitals often changes a share by 10 to 60% of itself, and typically moves a centre by 0.1 eV, or by 0.3 for an early metal's d and 0.7 for a metal's p."}, "notes": ["Our DFT code projects the states on free atoms' orbitals, made orthogonal by Löwdin's method, and our own script averages over energy, so counts and shares are approximate.", "A shell's centre is the mean energy of the middle 80% of its filled states, over all its element's atoms, and its marks are the means around their 10% and 90% points. Its count includes its share of the bonds, so a formally empty shell has one too.", "Energies are from the valence-band top, and states are counted down to −17 eV. A shell may have gaps between its marks, so its centre is a mean and needn't be a level. Weight in a distant band can pull a mark far out, and the centre too.", "The shares of the highest filled and the lowest empty state are means over any states that are degenerate with them. Those within 0.3 eV can differ, since a flatter band nearby can outweigh that state.", "These states are calculated without spin–orbit coupling, which would split Hg 5d and Rb 4p.", "The remaining notes are on the crystal's structure and ground state.", "The gap of a halide in r²SCAN+rVV10 is typically 25 to 35% too narrow, by our tests."], "caution": "Some of these results are doubtful; see the notes after them.", "structure": {"cell": {"a": 7.986, "b": 5.793, "c": 10.194, "beta": 104.74}, "sites": [["Rb", "2e", 0.0506, 0.25, 0.2517], ["Hg", "2e", 0.5413, 0.25, 0.8767], ["Hg", "2e", 0.6477, 0.25, 0.4327], ["Cl", "2e", 0.2482, 0.25, 0.8687], ["Cl", "2e", 0.3987, 0.25, 0.561], ["Cl", "2e", 0.4644, 0.25, 0.203], ["Cl", "2e", 0.8405, 0.25, 0.9117], ["Cl", "2e", 0.9312, 0.25, 0.5753]], "relaxed_in": "r²SCAN+rVV10", "starting_structure": "a calculated one from the Open Quantum Materials Database"}, "values": {"filled_shells": {"Rb 4p": {"electrons_per_atom": 6.0, "centre_eV": -8.83, "lower_mark_eV": -8.9, "upper_mark_eV": -8.8}, "Hg 5d": {"electrons_per_atom": 9.9, "centre_eV": -5.34, "lower_mark_eV": -6.0, "upper_mark_eV": -3.6}, "Cl 3p": {"electrons_per_atom": 5.6, "centre_eV": -1.52, "lower_mark_eV": -4.1, "upper_mark_eV": -0.4}}, "shares_within_0.3_eV_of_the_valence_band_top_percent": {"Cl 3p": 87, "Hg 5d": 11, "the rest": 2}, "shares_within_0.3_eV_of_the_conduction_band_bottom_percent": {"Cl 3p": 31, "Hg 5d": 5, "the rest": 64}, "shares_of_the_highest_filled_state_percent": {"Cl 3p": 85, "Hg 5d": 13, "the rest": 2}, "shares_of_the_lowest_empty_state_percent": {"Cl 3p": 29, "Hg 5d": 5, "the rest": 66}}, "ground_state": {"method": "r²SCAN+rVV10", "program": "our DFT code", "energy_above_hull_meV_per_atom": 20, "magnetic_order": "none"}, "notes_on_the_results": {"notes": ["The highest energy at which Rb 4p holds most of the states is −8.75 eV, and the next band begins 2.25 eV above that.", "The rest of the states lies in shells that aren't named, such as most elements' outer s, or in no orbital, as between the atoms. At the conduction-band bottom it is so large that the named shells are a poor description. Most metals' empty p shells aren't projected on, so their neighbours' counts and shares take in part of that weight."]}, "run_times": {"this_property": ["Our DFT code, r²SCAN+rVV10 single point with density of states (16 atoms, 60 k-points, 420-point k-mesh for the density of states): 54 s on 16 vCPUs (Intel Xeon)."]}}